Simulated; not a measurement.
{"property": "adsorption energy", "adsorbate": "HCOOH", "adsorbate_name": "formic acid", "adsorbate_formula": "CH2O2", "surface": "α-quartz SiO₂(0001) with 9.7 geminal silanols per nm²", "series": ["Adsorption of the carboxylic acids, RCOOH, on α-quartz SiO₂(0001) with 9.7 geminal silanols per nm², changing the group R", "Adsorption of HCOOH on hydroxylated SiO₂, changing its form and face"], "definition": "The energy of the slab with one adsorbate, less those of the relaxed clean slab and the free adsorbate, so that a negative one means binding. It has no zero-point, thermal or spin–orbit term.", "method": "Plane-wave PAW DFT, with a dipole correction and Gaussian smearing of 0.01 eV, extrapolated to none. r²SCAN+rVV10 relaxed the slabs at a cutoff of 570 eV with the Γ point. rev-vdW-DF2, RPBE-D3, HSE06-D3 and ωB97M-V are self-consistent single points on those structures, at 510 eV (570 for ωB97M-V). D3 is the dftd3 library's, with zero damping for RPBE and Becke–Johnson damping for HSE06. The free adsorbate is in a box, at Γ. The DFT code's cutoffs are the middle of a smooth edge, and its single points have its search for lower electronic states. The slab's runs have no spin, and that with the adsorbate was tested for a magnetic state.", "slab": "The slab was cut from the bulk crystal, with five planes of Si. Its lowest layers are held at the bulk's places, and their cut bonds are capped with OH. Its top was annealed with the learned potential PET-MAD-S 1.6, and r²SCAN+rVV10 then chose among several forms. Its cell has 35 Si, 84 O and 28 H, and one adsorbate on one side, which is 0.70 per nm².", "search": "The learned potential PET-MAD with D3 proposed poses from 80 starts and 48 further moves. DFT took a few steps in 10 trials, and went on to relax 4. The search was for the whole molecule, and didn't look for its reactions, whose products may lie much lower. Starts were put in contact, so a barrier may lie between the gas and a structure here.", "known_errors": "Against 14 measured energies of small molecules on hydroxylated silica, r²SCAN+rVV10 failed our check. It missed them by 0.51 eV on average (95% of their mean), mostly binding too strongly, and changes between like cases by 0.30 eV (326%). The other methods' errors in the energies were 83% in rev-vdW-DF2, 78% in RPBE-D3, 101% in HSE06-D3 and 93% in ωB97M-V. All but one of those cases set a powder against the best site of a small patch of glass, which has deep hollows and strained Si. They leave out additions across a Si–O bond, by a rule made after the first results. On quartz, the one crystal, r²SCAN+rVV10's error was 5%. In 76 adsorptions of molecules on silicon and, less often, its oxide and nitride, mostly weak ones, the mean differences from our values corrected to CCSD(T) were 8% (0.05 eV) for r²SCAN+rVV10, 10% for rev-vdW-DF2, 12% for ωB97M-V, 15% for RPBE-D3 and 17% for HSE06-D3. In 70 random cases, two searches that were at least as thorough as this one differed by over 0.05 eV in five (by up to 1.2 eV, or about 50%), and in a sixth only one of them found a minimum with the molecule whole. So a lower structure is missed in a few per cent or more. In 25 cases, 1.3 to 2 times the area moved the energy by 0.02 eV on average (1%), and 0.19 at most. In 27 cases on nine crystalline faces, a slab half as thick again moved it by 0.01 eV on average (1%) and 0.08 at most, but on rutile TiO₂(110) the thickness moved it by up to 0.3 eV (12%).", "adsorption_energy_eV": {"r²SCAN+rVV10": -0.63, "rev-vdW-DF2": -0.56, "RPBE-D3": -0.43, "HSE06-D3": -0.62, "ωB97M-V": -0.57}, "agreement": "The 5 functionals agree on the sign. They span 0.20 eV, or 32% of r²SCAN+rVV10's value.", "log10_of_the_desorption_rate_per_s": {"about": "Only an estimate, which takes the binding energy for the barrier. Its prefactor of 1e16 per second is assumed, and could be off by two or three powers of ten. Each 0.1 eV of error in the energy is about another, and r²SCAN+rVV10 mostly binds too strongly, so the true rate is probably higher, and may lie outside the range. A reaction may come first.", "150 °C": {"r²SCAN+rVV10": 8, "range_over_the_functionals": [8, 11]}, "300 °C": {"r²SCAN+rVV10": 10, "range_over_the_functionals": [10, 12]}}, "in_r²SCAN+rVV10": {"geometry": {"about": "A bond here is a distance within 0.4 Å of the sum of two covalent radii, or 0.3 Å with H.", "binding": "No atom of it is within bonding distance of the surface. It donates 1 hydrogen bond and accepts 2 hydrogen bonds.", "hydrogen_bonds_ang": [{"adsorbate O–H···O": 1.59}, {"surface O–H···O": 1.75}, {"surface O–H···O": 1.77}], "height_of_its_lowest_O_over_the_outermost_O_ang": 1.62, "its_most_changed_bonds_free_and_adsorbed_ang": {"C–O": [[1.343, 1.297], [1.197, 1.224]], "O–H": [[0.97, 1.013]], "C–H": [[1.098, 1.096]]}, "largest_move_in_the_slab_but_for_H_ang": {"O": 0.54}, "shortest_distance_to_its_periodic_images_ang": 10.53}, "parts_of_the_energy_eV": {"straining_the_slab": 0.64, "straining_the_adsorbate": 0.12, "joining_the_two_in_those_shapes": -1.39}, "rVV10's_term_within_the_whole_eV": -0.13, "bader_charges_e": {"net_on_the_adsorbate's_atoms": 0.0, "at_its_closest_bonds_before_and_after": {"adsorbate H (which had bonds to 1 O)": [0.59, 0.66], "surface O (which had bonds to 1 H and 1 Si)": [-1.47, -1.47], "surface H (which had bonds to 1 O)": [0.66, 0.66], "adsorbate O (which had bonds to 1 C)": [-1.21, -1.26]}}, "dipole_of_the_free_adsorbate_debye": 1.55, "shift_of_the_vacuum_level_on_adsorption_eV": -0.53, "vibrations": {"about": "Harmonic and unscaled. The slab is fixed. Modes against the surface are rough, and those under 100 cm⁻¹ aren't listed.", "free_per_cm": [3706, 3030, 1809, 1400, 1300, 1117, 1044, 693, 631], "adsorbed_per_cm": [3059, 2888, 1701, 1441, 1404, 1275, 1114, 1026, 713, 242, 211, 166, 119], "change_of_zero_point_energy_on_adsorption_eV": 0.05}, "other_relaxed_structures": [{"binding": "No atom of it is within bonding distance of the surface. It donates 1 hydrogen bond and accepts 1 hydrogen bond.", "energy_from_the_same_zero_eV": -0.6}, {"binding": "No atom of it is within bonding distance of the surface. It donates 1 hydrogen bond.", "energy_from_the_same_zero_eV": -0.55}], "structure": {"about": "In Å, from the slab's nearest atom, with z along the outward normal.", "cell_ang": [[12.878, 0.0, 0.0], [-6.439, 11.153, 0.0], [0.0, 0.0, 26.0]], "adsorbate": ["O 0.98 0.62 2.33", "C 1.84 1.60 2.28", "O 2.05 2.31 1.31", "H 0.55 0.46 1.43", "H 2.37 1.73 3.23"], "nearest_atoms_of_the_slab": ["O 0.00 0.00 0.00", "H 0.91 2.70 0.04", "H 3.33 3.28 0.56", "H -0.95 0.13 -0.20", "O 3.96 3.69 -0.06", "O 0.28 2.88 -0.68", "Si 0.95 -0.56 -1.21", "O 1.82 -1.81 -0.64", "O 2.12 0.47 -1.65", "Si 4.68 2.72 -1.16", "H 1.40 -2.65 -0.37", "H 4.97 0.54 -0.36", "O 5.38 1.43 -0.49"]}}, "orbital_levels_from_the_vacuum_eV": {"about": "A thin slab's edges differ from a thick crystal's, and may be those of either face. An empty level within 1.2 eV of the vacuum is left out.", "r²SCAN+rVV10": {"clean_slab_over_the_whole_zone": {"highest_filled": -8.37, "lowest_empty": -1.91}, "free_adsorbate": {"highest_filled": -7.23}, "with_the_adsorbate_on_the_mesh": {"highest_filled": -7.8, "lowest_empty": -1.82, "shares_of_those_on_the_adsorbate": [0.0, 0.96]}}, "HSE06": {"clean_slab_over_the_whole_zone": {"highest_filled": -9.29, "lowest_empty": -1.64}, "free_adsorbate": {"highest_filled": -8.21}, "with_the_adsorbate_on_the_mesh": {"highest_filled": -8.7, "lowest_empty": -1.35, "shares_of_those_on_the_adsorbate": [0.0, 0.96]}}}, "runs_below": "They are those on the slab with its adsorbate, and any that ran out of memory. The references' had like inputs, and are left out with their warnings. The first steps were stopped after six on purpose, which the DFT code can call a failure.", "run_times": ["search for poses with the learned potential PET-MAD-S 1.6.0 and D3 (152 atoms): 1,932 s on 16 vCPUs (AMD EPYC).", "r²SCAN+rVV10 first steps from several poses in the DFT code, 3 runs (152 atoms): 177 to 310 s each on 8 vCPUs (AMD EPYC).", "r²SCAN+rVV10 relaxation, 4 runs (152 atoms): 30 to 153 s each on 8 vCPUs (AMD EPYC).", "r²SCAN+rVV10 forces at displaced structures, for vibrations, in the DFT code (152 atoms): 1,164 s on 8 vCPUs (AMD EPYC).", "r²SCAN+rVV10 single point, 3 runs (152 atoms): 80 to 158 s each on 8 vCPUs (AMD EPYC).", "rev-vdW-DF2 and RPBE single points (152 atoms): 43 s on 8 vCPUs (AMD EPYC).", "HSE06 single point (152 atoms): 15 s on one H100.", "ωB97M-V single point (152 atoms): 21 s on one H200."]}